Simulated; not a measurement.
{"material": "amorphous SiO₂/largely crystalline HfO₂ with an oxide layer of 75% Ca and 25% In", "family": "dipole layers between amorphous silica and largely crystalline hafnia", "design": {"dopant": "In", "codopant": "Ca", "share": 75}, "added_cations_1e14_per_cm2": {"Ca": 5.44, "In": 1.81}, "method": "Learned potentials made this structure. NEP89 quenched the two films, and PET-MAD relaxed them, and then, with every mass set to 25 u, melted the middle of the stack at 5000 K, held it at 3200 K for 4.5 ps, cooled it to 1400 K in 9 ps and then to 100 K, and relaxed it. r²SCAN at 500 eV (PAW, Γ point, dipole correction) then relaxed it for up to 12 steps, towards 0.12 eV/Å. Atoms tagged 0 stayed where the potentials put them, and those tagged 2 moved as one body. The undoped stacks' and crystalline oxides' values were calculated beforehand in the DFT code, with the same PAW files. A threshold shift is the vacuum step of a blank, which is the same stack with a layer of HfO₂, less this stack's.", "check_against_measurements": "This method missed its check: for six elements, differences between mean shifts were 0.32 V off, where 0.25 was allowed and predicting no change gives 0.44. That supports a large change's direction, and not its size. The other quantities are unchecked. No measured shift was compared for Ca. No measured shift was compared for In.", "limits": "There is no silicon channel, gate metal or fixed charge, and the layer was put at the interface by hand. The potentials have no explicit long-range electrostatics. PET-MAD's energies favour large dipoles more than r²SCAN's do, so it probably exaggerates differences between layers. The slab's free faces can set its gap. The melt's height is fixed by an assumed volume for each oxide, which the added thickness mostly repeats.", "note": "This is one small glass. Its step scatters from glass to glass by 0.6 to 1.2 V, depending on the layer, so only the mean of many is a prediction. A state's shares are as the DFT code divides it among the atoms, and another division would give other shares.", "zero_of_the_shifts": "The blank only adds HfO₂ to HfO₂, which should shift nothing, yet its vacuum step lies 0.26 ± 0.05 V from that of the stack with no layer, for an unknown cause. So the zero of these shifts is unsure by about that much, and those from the blank were mostly more negative than the measured ones.", "threshold_shift_of_all_cells_V": {"mean": -0.703, "standard_error": 0.071, "cells": 127, "mean_from_the_stack_with_no_layer": -0.442}, "r2SCAN": {"vacuum_step_hafnia_less_silica_eV": 0.296, "slab_gap_eV": 3.709, "highest_filled_state_shares": {"O": 0.96, "Si": 0.0, "Hf": 0.04, "Ca": 0.0, "In": 0.0}, "lowest_empty_state_shares": {"O": 0.65, "Si": 0.16, "Hf": 0.07, "Ca": 0.06, "In": 0.06}, "threshold_shift_V": -1.312, "largest_force_left_eV_per_angstrom": 0.547, "dopants": {"Ca": {"effective_coordination_number": 5.46, "oxygen_bond_angstrom": 2.363, "share_of_its_oxygens_on_Si": 0.69, "share_of_its_oxygens_on_Hf": 0.54}, "In": {"effective_coordination_number": 4.68, "oxygen_bond_angstrom": 2.114, "share_of_its_oxygens_on_Si": 0.18, "share_of_its_oxygens_on_Hf": 0.82}}, "Si_O_Si_bridges": 42, "oxygens_on_one_Si": 12, "O_O_bonds": 0}, "structure_from_the_learned_potentials": {"cell_angstrom": [10.5, 10.5, 29.0], "elements": "O Si O O O Si Si Si Si O O Si O O O O Si O O O O O O Si O Si O O O O O Si O O O O Si O O Si O O Si O Si Si O O O Si Si Si Si O Si Si O Si O O O Si Si O O O O O O O O O O Hf O O O Hf Hf Hf O O O Hf O O O O Hf Hf Hf Hf O Hf Hf O O O O O Hf Hf O O O Hf Hf Hf O O O O O O O Hf O O O O O O O Hf O O Hf Hf Hf O O Hf O O O O Hf O O O O O O Hf O Ca In O Ca O O Ca O O O Ca Ca O In Ca O", "tags": "10011101111111000001100011010111011110101011100001010001110100000111000122221112212121111111212211222121222122221112111221121212211122112211221211111111111111111", "positions_angstrom": [[4.676, 9.398, 12.226], [4.524, 10.298, 5.974], [1.972, 4.996, 6.52], [3.205, 10.159, 10.145], [1.833, 3.789, 10.614], [4.902, 2.239, 11.94], [3.104, 3.962, 7.091], [8.72, 5.738, 11.329], [5.938, 9.663, 11.245], [0.544, 8.461, 10.701], [5.724, 4.772, 15.086], [1.966, 10.024, 14.213], [8.621, 0.212, 9.96], [7.506, 2.588, 10.065], [4.598, 0.019, 7.612], [3.506, 0.895, 5.311], [0.924, 6.164, 6.986], [7.426, 4.479, 6.368], [9.435, 8.549, 8.684], [0.843, 3.104, 13.006], [7.255, 8.918, 11.783], [1.912, 10.171, 6.916], [0.801, 6.593, 8.555], [9.848, 1.529, 6.319], [9.82, 4.6, 11.662], [5.952, 3.219, 14.662], [3.828, 8.836, 5.75], [0.804, 0.63, 14.394], [4.62, 3.964, 6.424], [8.774, 1.397, 12.217], [3.853, 5.35, 11.13], [10.405, 7.576, 9.552], [3.237, 8.404, 8.269], [6.237, 0.834, 11.33], [3.707, 6.55, 13.644], [1.557, 5.694, 12.373], [3.161, 9.291, 11.526], [7.57, 10.186, 7.568], [5.872, 3.043, 12.963], [2.565, 8.672, 6.794], [8.512, 6.69, 12.64], [9.697, 3.078, 6.725], [7.871, 1.32, 10.937], [3.01, 7.711, 11.361], [3.099, 6.316, 12.192], [2.15, 1.126, 6.194], [9.974, 0.565, 7.632], [9.91, 5.659, 6.602], [6.497, 2.114, 6.955], [3.372, 4.148, 10.15], [7.138, 0.727, 6.384], [7.927, 8.185, 13.11], [8.919, 4.444, 7.073], [8.658, 4.427, 8.692], [4.135, 9.626, 8.897], [7.348, 4.103, 9.568], [5.527, 9.267, 9.727], [0.903, 4.22, 11.9], [6.092, 4.233, 8.57], [2.084, 9.866, 12.568], [2.488, 2.455, 7.09], [8.942, 10.105, 8.45], [6.124, 3.7, 7.026], [1.508, 7.546, 6.312], [8.492, 1.073, 5.539], [7.32, 5.062, 10.869], [9.282, 8.968, 13.555], [9.251, 6.618, 10.143], [3.309, 4.565, 8.556], [6.03, 0.002, 5.438], [0.724, 1.404, 5.462], [4.487, 2.973, 10.529], [3.62, 2.633, 21.871], [5.37, 3.75, 22.152], [0.124, 5.16, 21.67], [5.364, 5.121, 23.621], [1.847, 9.21, 19.912], [7.686, 1.617, 17.098], [7.136, 4.566, 19.401], [7.123, 1.167, 23.262], [7.121, 10.41, 21.68], [9.025, 1.086, 18.536], [1.869, 10.371, 23.634], [2.247, 2.764, 18.229], [7.118, 7.884, 21.863], [5.753, 6.126, 19.054], [3.374, 7.068, 18.985], [9.216, 9.041, 19.973], [0.759, 5.346, 16.467], [3.476, 10.484, 19.622], [1.945, 8.081, 18.026], [10.054, 9.596, 15.676], [3.609, 5.161, 21.67], [10.441, 4.941, 19.54], [8.874, 3.749, 22.155], [8.867, 5.123, 23.622], [1.63, 1.28, 19.474], [2.326, 1.787, 16.543], [8.876, 10.371, 23.632], [5.371, 10.372, 23.635], [5.368, 9.002, 22.162], [3.893, 5.215, 19.556], [3.617, 10.409, 21.678], [2.129, 4.476, 15.351], [0.123, 2.634, 21.873], [3.614, 6.412, 23.256], [1.871, 3.751, 22.159], [10.422, 0.085, 19.447], [0.122, 10.411, 21.674], [0.117, 7.885, 21.866], [5.374, 2.314, 23.682], [1.863, 7.564, 23.685], [5.311, 3.851, 20.083], [7.153, 3.378, 17.871], [5.083, 9.242, 19.932], [3.622, 1.164, 23.262], [8.927, 3.758, 20.096], [8.644, 5.828, 18.736], [7.097, 8.167, 17.689], [1.873, 2.313, 23.689], [5.368, 7.561, 23.684], [6.098, 0.485, 16.944], [3.467, 4.396, 17.788], [7.116, 6.414, 23.251], [1.932, 4.179, 19.978], [7.113, 5.16, 21.666], [5.295, 7.967, 18.31], [8.869, 9.002, 22.158], [0.123, 1.162, 23.262], [0.451, 3.872, 17.85], [3.404, 10.235, 14.914], [4.18, 0.841, 16.583], [7.125, 2.635, 21.868], [8.864, 7.564, 23.683], [6.877, 7.954, 14.256], [2.075, 6.909, 16.409], [1.866, 9.002, 22.159], [3.616, 7.884, 21.872], [0.402, 9.549, 17.621], [9.843, 5.31, 15.185], [1.867, 5.122, 23.632], [8.872, 2.314, 23.689], [3.567, 9.504, 17.723], [0.116, 6.416, 23.255], [1.227, 8.694, 14.737], [4.741, 8.351, 14.52], [8.992, 7.836, 18.347], [7.391, 2.686, 15.164], [10.349, 10.21, 11.869], [4.021, 1.582, 18.513], [4.957, 7.179, 16.413], [0.122, 6.913, 13.815], [8.971, 0.714, 15.78], [0.527, 6.638, 18.496], [3.697, 1.544, 12.607], [9.453, 2.374, 14.163], [2.506, 2.486, 14.35], [4.717, 2.348, 15.29], [3.862, 5.519, 15.813], [7.333, 6.462, 15.95], [9.34, 7.84, 16.203]]}, "structure_after_r2SCAN": {"cell_angstrom": [10.5, 10.5, 29.0], "elements": "O Si O O O Si Si Si Si O O Si O O O O Si O O O O O O Si O Si O O O O O Si O O O O Si O O Si O O Si O Si Si O O O Si Si Si Si O Si Si O Si O O O Si Si O O O O O O O O O O Hf O O O Hf Hf Hf O O O Hf O O O O Hf Hf Hf Hf O Hf Hf O O O O O Hf Hf O O O Hf Hf Hf O O O O O O O Hf O O O O O O O Hf O O Hf Hf Hf O O Hf O O O O Hf O O O O O O Hf O Ca In O Ca O O Ca O O O Ca Ca O In Ca O", "tags": "10011101111111000001100011010111011110101011100001010001110100000111000122221112212121111111212211222121222122221112111221121212211122112211221211111111111111111", "positions_angstrom": [[4.398, 9.077, 11.992], [4.524, 10.298, 5.974], [1.972, 4.996, 6.52], [3.171, 10.141, 10.085], [1.732, 3.65, 10.452], [4.749, 1.95, 11.773], [3.104, 3.962, 7.091], [8.813, 5.797, 11.31], [5.746, 9.447, 11.191], [0.967, 8.855, 10.313], [5.566, 4.491, 14.878], [1.756, 9.726, 14.142], [8.562, 0.251, 9.93], [7.4, 2.66, 10.226], [4.598, 0.019, 7.612], [3.506, 0.895, 5.311], [0.924, 6.164, 6.986], [7.426, 4.479, 6.368], [9.435, 8.549, 8.684], [0.656, 2.764, 12.724], [7.107, 8.75, 11.708], [1.912, 10.171, 6.916], [0.801, 6.593, 8.555], [9.848, 1.529, 6.319], [9.731, 4.478, 11.465], [5.738, 2.909, 14.531], [3.828, 8.836, 5.75], [0.592, 0.348, 14.141], [4.62, 3.964, 6.424], [8.546, 1.271, 12.268], [3.804, 5.036, 11.205], [10.602, 7.74, 9.525], [3.237, 8.404, 8.269], [6.062, 0.667, 11.227], [3.548, 6.523, 13.47], [1.44, 5.444, 12.328], [2.743, 8.981, 11.218], [7.57, 10.186, 7.568], [5.657, 2.769, 12.838], [2.565, 8.672, 6.794], [8.431, 6.513, 12.736], [9.697, 3.078, 6.725], [7.707, 1.261, 10.947], [2.822, 7.371, 11.047], [2.944, 6.112, 12.057], [2.15, 1.126, 6.194], [9.974, 0.565, 7.632], [9.91, 5.659, 6.602], [6.497, 2.114, 6.955], [3.304, 3.964, 10.094], [7.138, 0.727, 6.384], [7.827, 8.052, 13.039], [8.919, 4.444, 7.073], [8.658, 4.427, 8.692], [4.135, 9.626, 8.897], [7.343, 4.139, 9.583], [5.518, 9.143, 9.616], [0.784, 4.006, 11.757], [6.092, 4.233, 8.57], [1.898, 9.389, 12.547], [2.488, 2.455, 7.09], [8.942, 10.105, 8.45], [6.124, 3.7, 7.026], [1.508, 7.546, 6.312], [8.492, 1.073, 5.539], [7.388, 5.316, 10.69], [9.163, 8.89, 13.408], [9.679, 6.92, 10.577], [3.309, 4.565, 8.556], [6.03, 0.002, 5.438], [0.724, 1.404, 5.462], [4.364, 2.724, 10.36], [3.193, 2.087, 21.663], [4.943, 3.204, 21.944], [-0.304, 4.614, 21.462], [4.936, 4.575, 23.413], [1.457, 8.628, 19.683], [7.38, 1.225, 16.963], [6.721, 4.131, 19.229], [6.696, 0.621, 23.054], [6.694, 9.864, 21.472], [8.606, 0.601, 18.441], [1.442, 9.825, 23.426], [1.83, 2.209, 18.226], [6.69, 7.338, 21.655], [5.339, 5.658, 18.8], [3.03, 6.622, 18.66], [8.805, 8.485, 19.771], [0.904, 4.588, 16.381], [3.062, 9.933, 19.434], [1.583, 7.618, 17.737], [9.749, 9.31, 15.492], [3.181, 4.615, 21.462], [10.01, 4.424, 19.324], [8.447, 3.203, 21.947], [8.44, 4.577, 23.414], [1.225, 0.678, 19.355], [2.014, 1.512, 16.388], [8.448, 9.825, 23.424], [4.944, 9.826, 23.427], [4.941, 8.456, 21.954], [3.456, 4.769, 19.348], [3.19, 9.863, 21.47], [2.16, 4.113, 14.899], [-0.304, 2.088, 21.665], [3.187, 5.866, 23.048], [1.444, 3.205, 21.951], [9.977, -0.462, 19.31], [-0.305, 9.865, 21.466], [-0.311, 7.339, 21.658], [4.947, 1.768, 23.473], [1.436, 7.018, 23.477], [4.865, 3.402, 19.848], [6.742, 2.944, 17.699], [4.695, 8.729, 19.728], [3.195, 0.618, 23.054], [8.496, 3.26, 19.887], [8.279, 5.389, 18.624], [6.807, 7.689, 17.501], [1.446, 1.767, 23.481], [4.941, 7.015, 23.476], [5.799, 0.07, 16.714], [2.79, 4.01, 17.611], [6.688, 5.868, 23.043], [1.53, 3.64, 19.831], [6.686, 4.614, 21.458], [4.974, 7.523, 18.103], [8.441, 8.456, 21.95], [-0.305, 0.616, 23.054], [0.055, 3.252, 17.732], [3.191, 10.075, 14.768], [3.896, 0.57, 16.484], [6.697, 2.089, 21.66], [8.437, 7.018, 23.474], [6.731, 7.881, 14.152], [1.717, 6.416, 16.094], [1.439, 8.456, 21.951], [3.189, 7.338, 21.664], [-0.044, 9.037, 17.482], [9.919, 4.578, 15.132], [1.44, 4.576, 23.424], [8.445, 1.768, 23.48], [3.18, 9.098, 17.494], [-0.311, 5.87, 23.047], [1.056, 8.491, 14.878], [4.622, 8.339, 14.317], [8.738, 7.334, 18.072], [7.156, 2.352, 15.037], [10.299, 10.35, 11.912], [3.639, 1.125, 18.437], [4.682, 6.954, 16.119], [0.046, 6.495, 14.16], [8.826, 0.499, 15.709], [0.251, 6.065, 18.217], [3.512, 1.261, 12.389], [9.3, 2.333, 14.219], [2.344, 2.086, 14.111], [4.498, 2.064, 15.18], [3.688, 5.363, 15.309], [6.976, 6.238, 15.71], [9.048, 7.464, 15.846]]}, "run_times": ["melt and quench of 2 cells with the learned potential PET-MAD, 64 runs (161 atoms): 2,178 to 7,550 s each on 4 vCPUs (AMD EPYC, Intel Xeon).", "r²SCAN relaxation, 127 runs (161 atoms): 115 to 838 s each on 16 vCPUs (AMD EPYC, Intel Xeon).", "HSE06 single point, 4 runs (161 atoms): 594 to 730 s each on 16 vCPUs (AMD EPYC)."]}